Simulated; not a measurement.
{"formula": "LiEuPS4", "space_group": "I4_1/acd", "property": "electronic permittivity and Born charges", "method": {"name": "HSE06 perturbation theory, with the ions held, on the structure from r²SCAN, in its magnetic order", "program": "dft", "known_error": "In our tests of HSE06 on 15 magnetic insulators, beside four in which it gave no value or didn't finish, the electronic permittivity was typically 6% from the measured one, and no crystal's mean error was much over 10%, except in two compounds of Eu, whose values were 20 and 51% too high."}, "notes": ["The indices and the reflectance, at normal incidence, hold well below the gap and above the vibrations, and the polarisability is by Clausius and Mossotti's relation. A single permittivity is a mean over directions, and the single index and the reflectance follow from the mean electronic permittivity. The principal indices are listed lowest first, and the birefringence is their spread.", "Tensors have x along a and y in the plane of a and b, and a Born tensor is that of the atom at its site's listed position, with a row for each direction of the field. An element's sites are numbered in the structure's order.", "The structure's stability wasn't tested in HSE06.", "The remaining notes are on the crystal's structure and ground state.", "r²SCAN can make the volume of a compound of divalent Eu 5% too small.", "r²SCAN puts europium's filled 4f states too high, so the real gap may be much wider than r²SCAN's.", "r²SCAN can choose the wrong magnetic order, or give one to a crystal that really has none."], "caution": "Some of these results are doubtful; see the notes after them.", "structure": {"origin_choice": 2, "cell": {"a": 11.451, "c": 19.928}, "sites": [["Li", "16e", 0.2168, 0, 0.25], ["Eu", "8a", 0, 0.25, 0.375], ["Eu", "8b", 0, 0.25, 0.125], ["P", "16e", 0.4658, 0, 0.25], ["S", "32g", 0.0669, 0.0027, 0.3347], ["S", "32g", 0.101, 0.1162, 0.5025]], "relaxed_in": "r²SCAN", "starting_structure": "a measured one from the Crystallography Open Database"}, "values": {"electronic_permittivity": 4.14, "refractive_index": 2.04, "principal_refractive_indices": [2.027, 2.027, 2.051], "birefringence": 0.023, "reflectance_below_the_gap": 0.116, "electronic_polarisability_Å3_per_formula_unit": 19.9, "electronic_permittivity_tensor": [[4.11, 0, 0], [0, 4.11, 0], [0, 0, 4.21]], "born_charges_e": [{"site": "Li", "mean": 0.94, "tensor": [[1.54, 0, 0], [0, 0.67, -0.06], [0, -0.04, 0.61]]}, {"site": "Eu1", "mean": 2.43, "tensor": [[2.39, 0.01, 0], [-0.01, 2.39, 0], [0, 0, 2.51]]}, {"site": "Eu2", "mean": 2.47, "tensor": [[2.37, 0.18, 0], [0.18, 2.37, 0], [0, 0, 2.68]]}, {"site": "P", "mean": 2.47, "tensor": [[2.13, 0, 0], [0, 2.76, 0.16], [0, -0.13, 2.51]]}, {"site": "S1", "mean": -1.43, "tensor": [[-1.26, -0.05, -0.31], [-0.01, -1.41, 0.04], [-0.41, -0.04, -1.61]]}, {"site": "S2", "mean": -1.5, "tensor": [[-1.96, -0.25, 0.05], [-0.27, -1.29, 0], [0.02, -0.04, -1.24]]}]}, "ground_state": {"method": "r²SCAN", "program": "dft", "energy_above_hull_meV_per_atom": 0, "magnetic_order": "ferromagnetic", "kind_of_order_is_decided_in_this_method": false}, "notes_on_the_results": {"notes": ["Where the gap without exact exchange is narrow or closed, as it is here, HSE06's electronic permittivity can be far off.", "The remaining notes are on the crystal's structure and ground state.", "The magnetic order is undecided, since the lowest states are too close to rank with confidence."]}, "run_times": {"this_property": ["HSE06 single point (56 atoms, 2×2×2 k-mesh, spin-polarised): 2.6 min on 16 vCPUs (Intel Xeon).", "HSE06 DFPT permittivity and Born charges with their ground state (56 atoms, 2×2×2 k-mesh, further k-points of its own for the field's response, spin-polarised): 34 min on 32 vCPUs (Intel Xeon).", "Together these used 19 vCPU-hours."]}}